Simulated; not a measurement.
{"formula": "Ca4Ag3Al", "space_group": "Pmm2", "property": "optical response and colour of a metal", "method": {"name": "r²SCAN", "program": "dft", "known_error": "In our tests on 21 metals, its reflectance near 633 nm missed the measured one by 4 percentage points in the median, but by 19 to 28 in copper, TiN and AuAl₂, and in an earlier test by 38 in VN."}, "notes": ["The spectrum is that of independent particles, without local fields or spin–orbit coupling. The free electrons' damping isn't calculated, but taken as 0.1 eV. The transitions between bands are smeared by 0.1 eV, and their lifetimes, which would smooth peaks and dips, are left out.", "A reflectance is a flat surface's at normal incidence, and the colour is that of its mirror reflection in daylight. They and ε are means over polarisations. The film is free-standing and has that mean ε, and the sunlight is AM1.5G. The sphere is far smaller than the wavelength, and a value for a range is a mean over photon energy.", "r²SCAN puts the filled d bands of Ag too high, so any transitions from them begin too low, in a true metal by some tenths of an eV.", "The lowest plasmon is taken as the first energy at which ε₁ rises through zero with an ε₂ under 2, or under 5 if that zero is sharp. The strongest peak of energy loss can lie far higher. Over 8 eV ε₁ often grazes zero, so the plasmon can be many eV wide, and another zero could have counted. Its energy hasn't been tested against measurement."], "structure": {"cell": {"a": 4.081, "b": 4.641, "c": 11.438}, "sites": [["Ca", "1a", 0, 0, 0], ["Ca", "1b", 0, 0.5, 0.2947], ["Ca", "1c", 0.5, 0, 0.5046], ["Ca", "1d", 0.5, 0.5, 0.7883], ["Ag", "1a", 0, 0, 0.7176], ["Ag", "1b", 0, 0.5, 0.5742], ["Ag", "1c", 0.5, 0, 0.2077], ["Al", "1d", 0.5, 0.5, 0.0815]], "relaxed_in": "r²SCAN", "starting_structure": "a calculated one from the Alexandria database"}, "values": {"unscreened_plasma_energy_of_free_electrons_eV": 3.77, "least_unscreened_plasma_energy_over_polarisations_eV": 3.09, "polarisation_of_plasmon_and_onset": "along b", "lowest_plasmon_eV": 10.1, "interband_onset_eV": null, "reflectance_percent": {"450 nm": 63, "550 nm": 70, "633 nm": 68, "650 nm": 69}, "permittivity_at_633_nm": {"ε1": -9.7, "ε2": 9.4}, "interband_ε2": {"0.5 eV": 88, "0.75 eV": 45, "1 eV": 25, "1.25 eV": 17, "1.5 eV": 17, "2 eV": 9.1, "3 eV": 3.3, "5 eV": 3.2}, "plasmonic_quality_−ε1/ε2_at_633_nm": 1.0, "colour_CIELAB": {"L*": 86, "a*": -2, "b*": 4, "C*": 5}, "sunlight_absorbed_by_an_opaque_piece_percent": 29, "daylight_through_a_10_nm_film_percent": 44, "width_of_hyperbolic_range_eV": 0.0, "absorption_of_a_small_sphere_in_water_um2_per_um3": {"400 to 700 nm": 42, "700 to 1350 nm": 5.2}, "mean_interband_ε2_from_800_to_2500_nm": 33}, "ground_state": {"method": "r²SCAN", "program": "dft", "energy_above_hull_meV_per_atom": 32, "magnetic_order": "none"}, "notes_on_the_results": {"notes": ["The free electrons' plasma energy is 3.77 eV (3.8 along a, 4.3 along b and 3.1 along c). The plasmon is given for light polarised along b, where the crystal conducts best. That polarisation's ε₁ first rises through zero at 4.31 eV, but with an ε₂ of 2.8 that is too damped to count as a plasmon. With such a loss a zero counts only if its width is under a fifth of its energy, and this one's width is 1.95 eV. The lowest zero that is sharp, or has little loss, is the plasmon at 10.10 eV. By axis, the lowest plasmons are: none under 8 eV (a zero at 4.16 eV is too damped) along a, none under 8 eV (a zero at 4.31 eV is too damped) along b and 4.29 eV along c.", "Up to 8 eV, the mean ε₂ of the transitions between bands has a local peak of 4.0 at 5.4 eV. For light polarised along b, the ε₂ of the transitions between bands is already over 1 at 0.3 eV, the lowest energy that is looked at, so no onset is given. A clear window, in which it stays under 1 just above the plasmon, is looked for only where the plasmon lies under 5 eV.", "At 633 nm, by axis, ε is −7.4 + 9.2i along a, −11 + 7.6i along b and −11 + 11i along c. Depending on the polarisation, it reflects 62% along a, 73% along b and 69% along c, a contrast of 10 points by the unrounded values.", "Between 0.5 and 5 eV, a small sphere of it in water absorbs with its most prominent peak at 3.33 eV, where its cross-section for each volume is 127 μm² per μm³ and ε is −3.4 + 2.6i for the polarisation that absorbs most. The sphere's plasmon needs ε₁ near −3.5 and a small ε₂.", "From 5.18 eV to 5.97 eV, ε₁ is negative for one polarisation and positive for another, and that is the widest of several such stretches. But to count as hyperbolic it has to be larger in size than ε₂ in both, and no such range is 0.05 eV wide. Within that stretch it comes nearest at 5.64 eV, where ε is 1.1 + 3.3i along a, −0.82 + 3.5i along b and −0.59 + 4.5i along c."]}, "run_times": {"this_property": ["r²SCAN single point with independent-particle optics (8 atoms, 288 k-points, 80 empty bands, k·p interpolation between the k-points): 28 min on 4 vCPUs (AMD EPYC)."]}}